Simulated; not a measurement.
{"formula": "FeAuF6", "space_group": "R-3", "property": "surface energy and band edges", "of": {"face": "(0 1 -1 2)", "termination": "F, with 2 F at 1.28 Å beneath it as cut"}, "method": {"name": "r²SCAN+U (U = 2.5 eV on Fe) on a slab, with HSE06 for the band edges that are marked so", "program": "dft"}, "notes": ["The cut parts a slightly buckled plane of atoms, and a face that ends in the whole plane can have very different values.", "The cut breaks 7.0 Au–F (2.11 Å) bonds per nm², for the two new faces together.", "With a U, the d or f electrons at a face may have several states, and no other was sought.", "The slab is bare and stoichiometric. A learned potential (PET-OMat) chose its cut and starting positions, from which r²SCAN+U relaxed it, with its middle held.", "The values leave out spin–orbit coupling.", "The remaining notes are on the crystal's structure and ground state.", "r²SCAN+U can choose the wrong magnetic order, or give one to a crystal that really has none."], "caution": "Some of these results are doubtful; see the notes after them.", "structure": {"cell": {"a": 5.136, "c": 14.135}, "sites": [["Fe", "3a", 0, 0, 0], ["Au", "3b", 0, 0, 0.5], ["F", "18f", 0.0168, 0.3735, 0.7457]], "relaxed_in": "r²SCAN+U (U = 2.5 eV on Fe)", "starting_structure": "a calculated one, made by putting other elements into a structure from the Materials Project or the Crystallography Open Database and relaxing it with the learned potential PET-OMat", "slab": {"atoms": 40, "thickness_A": 18.8, "surface_cell": {"a": 5.14, "b": 5.57, "gamma": 90.0}}}, "values": {"surface_energy_J_per_m2": null, "ionisation_energy_eV": null, "electron_affinity_eV": null}, "ground_state": {"method": "r²SCAN+U", "program": "dft", "energy_above_hull_meV_per_atom": 88, "magnetic_order": "ferrimagnetic"}, "notes_on_the_results": {"notes": ["The slab, or the cell that it's set against, may not have kept the crystal's state of spins and orbitals, since the slab has under a quarter of that cell's gap. So its figures are unreliable, and none is given as a value.", "The remaining notes are on the crystal's structure and ground state.", "The crystal has moments on Au, which has no U, and in our tests on such compounds the gap in r²SCAN+U was typically a third of HSE06's."], "on_the_method": {"known_error": "None applies, since it gives no value."}}, "run_times": {"this_property": ["The learned potential PET-OMat, first guess at the structure, which DFT may not use (8 atoms): 14 s on 4 vCPUs (AMD EPYC).", "The learned potential PET-OMat, screening and relaxations of candidate slabs, 3 runs (at most 96 atoms): from 79 s (1 face) to 9.5 min (14 faces) on 16 vCPUs (AMD EPYC), summing to 13 min.", "r²SCAN+U relaxation in a fixed cell, 7 runs (spin-polarised, cell with vacuum): from 37 s (32 atoms, 9 k-points, 6 steps) to 6.5 min (80 atoms, 15 k-points, 7 steps) on 16 vCPUs (Intel Xeon), summing to 15 min.", "r²SCAN+U single point, 11 runs (spin-polarised): from 13 s (32 atoms, 12 k-points, cell with vacuum) to 7.9 min (40 atoms, 110 k-points, cell with vacuum) on 16 vCPUs, summing to 19 min.", "r²SCAN+U single point (8 atoms, 120 k-points, spin-polarised): 26 s on 4 vCPUs (Intel Xeon).", "r²SCAN+U single point with band energies, 3 runs (spin-polarised, cell with vacuum): from 68 s (48 atoms, 12 k-points, bands at 29 k-points) to 5.3 min (40 atoms, 110 k-points, bands at 38 k-points) on 16 vCPUs (Intel Xeon), summing to 10 min.", "r²SCAN+U single point with band energies (8 atoms, 4×4×4 k-mesh, bands at 1 k-point, spin-polarised): 7 s on 4 vCPUs (Intel Xeon).", "HSE06 single point with band energies (8 atoms, 4×4×4 k-mesh, bands at 2 k-points, spin-polarised): 19 s on 16 vCPUs (AMD EPYC).", "HSE06 single point, 3 runs (spin-polarised, cell with vacuum): from 2.2 min (32 atoms, 6 k-points) to 8.5 min (48 atoms, 8 k-points) on 16 vCPUs (Intel Xeon), summing to 13 min.", "Together these used 19 vCPU-hours.", "These runs were for 3 cuts of its faces together."]}}